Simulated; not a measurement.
{"formula": "SrCaCuSe3", "space_group": "Cmcm", "property": "electric field gradients and quadrupole couplings", "method": {"name": "r²SCAN+rVV10", "program": "dft", "known_error": "In our tests on 74 crystals, 83 quadrupole couplings of various elements lay typically 10% from the measured ones, and within 25% four times in five, though small ones can be far off."}, "notes": ["The gradients are for atoms at rest. Vzz is the tensor's principal value of largest size. A coupling is the size of eQVzz/h, for the isotope's tabulated quadrupole moment Q (Stone, IAEA, INDC(NDS)-0833, 2021). A site's number counts its element's sites in the structure's order."], "caution": "Some of these results are doubtful; see the notes after them.", "structure": {"cell": {"a": 4.094, "b": 13.177, "c": 10.886}, "sites": [["Sr", "4c", 0, 0.2512, 0.25], ["Ca", "4a", 0, 0, 0], ["Cu", "4c", 0, 0.5321, 0.25], ["Se", "4c", 0, 0.9314, 0.25], ["Se", "8f", 0, 0.3541, 0.5744]], "relaxed_in": "r²SCAN+rVV10", "starting_structure": "a calculated one from the Alexandria database"}, "values": {"sites": {"Sr": {"Vzz_1e21_V_per_m2": -2.87, "asymmetry": 0.12, "isotope": "87Sr", "quadrupole_coupling_size_MHz": 21.2, "highest_NQR_line_MHz": 3.52}, "Ca": {"Vzz_1e21_V_per_m2": -0.43, "asymmetry": 0.59, "isotope": "43Ca", "quadrupole_coupling_size_MHz": 0.427, "highest_NQR_line_MHz": 0.088}, "Cu": {"Vzz_1e21_V_per_m2": 0.7, "asymmetry": 0.4, "Vzz_axis": "along b", "isotope": "63Cu", "quadrupole_coupling_size_MHz": 3.74, "highest_NQR_line_MHz": 1.92}, "Se1": {"Vzz_1e21_V_per_m2": 11.7, "asymmetry": 0.75}, "Se2": {"Vzz_1e21_V_per_m2": 17.6, "asymmetry": 0.02}}}, "ground_state": {"method": "r²SCAN+rVV10", "program": "dft", "energy_above_hull_meV_per_atom": 94, "magnetic_order": "none"}, "notes_on_the_results": {"notes": ["At Cu, a coarser mesh of k-points changes the gradient by 14%.", "By Löwdin's projections, Cu's d orbitals hold 9.67 electrons, and dxy + dx²−y² − (dxz + dyz)/2 − dz² is +0.01, with z along the axis of Vzz. These counts move charge from anions to cations, so they compare only between sites with like neighbours, and to about 0.03 electron. A positive imbalance makes Vzz more positive, but uneven p orbitals, which aren't counted, often outweigh it.", "At Sr, Ca, Se1 and Se2, a coarser mesh of k-points may change the gradient by up to a quarter, or by 0.04 × 10²¹ V/m² where it is small."]}, "run_times": {"this_property": ["r²SCAN+rVV10 single point with electric field gradients, 2 runs (12 atoms): 16 s (288 k-points) and 26 s (648 k-points) on 16 vCPUs (AMD EPYC).", "r²SCAN+rVV10 single point (12 atoms, 288 k-points): 23 s on 16 vCPUs (AMD EPYC).", "Together these used 17 vCPU-minutes."]}}